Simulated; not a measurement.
{"series": "Core levels after adsorption of trimethylsilyl compounds, Me3SiX, on bare AlN(10-10)", "what_changes": "the group X", "about": "These values are gathered from the members' own records, and the series may have further members that aren't given here. A pair of members is compared in the methods that have both. The methods disagree on it if two put it in opposite orders, each by more than any stated margin, and it's otherwise too close to tell if one is within that margin. Signs are counted likewise. A percentage is null where the mean size is within the margin. Agreement between methods doesn't show that they're right.", "quantities": [{"quantity": "Si 2p3/2 binding energy from the clean face's vacuum level, in eV", "methods_and_checks": ["Plane-wave PAW DFT in VASP 6.6.1, as the difference of total energies with and without a core hole, corrected on a surface for the hole's periodic images. Each functional takes the same structure, which r²SCAN+rVV10 in our DFT code relaxed, mostly from a learned potential's proposal. Each element's binding energies are tied to one measured line, so the functionals' agreement on their size shows little, and it's their changes between members that test them. The runs have a frozen core, and on our test molecules r²SCAN's 2p shifts of Al, Si, P and S were on average 6 to 7% larger than all-electron PySCF's, by up to 0.6 eV, and some metals' were off by as large a share or more. A small shift whose initial- and final-state parts nearly cancel can be off by a larger one. A member with unlike atoms of an element gives the sort that its note names. Unless the quantity names an element, that atom can be of another element from one member to the next, as the one that binds comes first. Outside metals each face has its own zero, its vacuum level, so a change of binding energy between faces includes that of their potentials, and spectra wouldn't show it as it stands. Members can differ in their site and coverage, and their own records have the known errors."], "members": [{"member": "SiMe3Cl", "note": "2p3/2 of Si in SiMe3Cl, bonded to 3 C and Cl; its sort is unchecked against measurements", "r²SCAN": 106.87, "HSE06": 106.95, "PBEsol": 106.76}, {"member": "SiMe3(NMe2)", "note": "2p3/2 of Si in SiMe3(NMe2), bonded to 3 C and N; its sort is unchecked against measurements", "r²SCAN": 106.15, "HSE06": 106.17, "PBEsol": 106.08}, {"member": "SiMe3(NHSiMe3)", "note": "2p3/2 of Si in SiMe3(NHSiMe3), bonded to N and 3 C; its sort is unchecked against measurements", "r²SCAN": 106.61, "HSE06": 106.61, "PBEsol": 106.55}], "agreement": {"margin": 0.1, "all methods": {"on_each_member's_sign": {"agree": 3, "disagree": 0}, "on_each_pair's_order": {"agree": 3, "disagree": 0}}, "HSE06 against r²SCAN": {"on_each_member's_sign": {"agree": 3, "disagree": 0}, "on_each_pair's_order": {"agree": 3, "disagree": 0}, "mean_difference": 0.0333, "mean_absolute_difference_as_percent_of_the_mean_size": 0.0, "mean_absolute_difference_in_changes_between_members_as_percent_of_their_mean_size": 11.1}, "PBEsol against r²SCAN": {"on_each_member's_sign": {"agree": 3, "disagree": 0}, "on_each_pair's_order": {"agree": 3, "disagree": 0}, "mean_difference": -0.08, "mean_absolute_difference_as_percent_of_the_mean_size": 0.1, "mean_absolute_difference_in_changes_between_members_as_percent_of_their_mean_size": 6.9}}}, {"quantity": "shift of the named atom's line from the free molecule's, in eV", "methods_and_checks": ["Plane-wave PAW DFT in VASP 6.6.1, as the difference of total energies with and without a core hole, corrected on a surface for the hole's periodic images. Each functional takes the same structure, which r²SCAN+rVV10 in our DFT code relaxed, mostly from a learned potential's proposal. Each element's binding energies are tied to one measured line, so the functionals' agreement on their size shows little, and it's their changes between members that test them. The runs have a frozen core, and on our test molecules r²SCAN's 2p shifts of Al, Si, P and S were on average 6 to 7% larger than all-electron PySCF's, by up to 0.6 eV, and some metals' were off by as large a share or more. A small shift whose initial- and final-state parts nearly cancel can be off by a larger one. A member with unlike atoms of an element gives the sort that its note names. Unless the quantity names an element, that atom can be of another element from one member to the next, as the one that binds comes first. Outside metals each face has its own zero, its vacuum level, so a change of binding energy between faces includes that of their potentials, and spectra wouldn't show it as it stands. Members can differ in their site and coverage, and their own records have the known errors."], "members": [{"member": "SiMe3Cl", "note": "2p3/2 of Si in SiMe3Cl, bonded to 3 C and Cl; counted from free SiMe3Cl's Si bonded to 3 C and Cl; its sort is unchecked against measurements", "r²SCAN": -0.04, "HSE06": 0.0, "PBEsol": -0.14}, {"member": "SiMe3(NMe2)", "note": "2p3/2 of Si in SiMe3(NMe2), bonded to 3 C and N; counted from free SiMe3(NMe2)'s Si bonded to N and 3 C; its sort is unchecked against measurements", "r²SCAN": 0.29, "HSE06": 0.29, "PBEsol": 0.22}, {"member": "SiMe3(NHSiMe3)", "note": "2p3/2 of Si in SiMe3(NHSiMe3), bonded to N and 3 C; counted from free SiMe3(NHSiMe3)'s Si bonded to N and 3 C; its sort is unchecked against measurements", "r²SCAN": 0.71, "HSE06": 0.7, "PBEsol": 0.67}], "agreement": {"margin": 0.1, "all methods": {"on_each_member's_sign": {"agree": 2, "disagree": 0, "too_close_to_tell": 1}, "on_each_pair's_order": {"agree": 3, "disagree": 0}}, "HSE06 against r²SCAN": {"on_each_member's_sign": {"agree": 2, "disagree": 0, "too_close_to_tell": 1}, "on_each_pair's_order": {"agree": 3, "disagree": 0}, "mean_difference": 0.01, "mean_absolute_difference_as_percent_of_the_mean_size": 4.8, "mean_absolute_difference_in_changes_between_members_as_percent_of_their_mean_size": 6.7}, "PBEsol against r²SCAN": {"on_each_member's_sign": {"agree": 2, "disagree": 0, "too_close_to_tell": 1}, "on_each_pair's_order": {"agree": 3, "disagree": 0}, "mean_difference": -0.07, "mean_absolute_difference_as_percent_of_the_mean_size": 20.2, "mean_absolute_difference_in_changes_between_members_as_percent_of_their_mean_size": 8.0}}}, {"quantity": "C 1s binding energy from the clean face's vacuum level, in eV", "methods_and_checks": ["Plane-wave PAW DFT in VASP 6.6.1, as the difference of total energies with and without a core hole, corrected on a surface for the hole's periodic images. Each functional takes the same structure, which r²SCAN+rVV10 in our DFT code relaxed, mostly from a learned potential's proposal. Each element's binding energies are tied to one measured line, so the functionals' agreement on their size shows little, and it's their changes between members that test them. The runs have a frozen core, and on our test molecules r²SCAN's 2p shifts of Al, Si, P and S were on average 6 to 7% larger than all-electron PySCF's, by up to 0.6 eV, and some metals' were off by as large a share or more. A small shift whose initial- and final-state parts nearly cancel can be off by a larger one. A member with unlike atoms of an element gives the sort that its note names. Unless the quantity names an element, that atom can be of another element from one member to the next, as the one that binds comes first. Outside metals each face has its own zero, its vacuum level, so a change of binding energy between faces includes that of their potentials, and spectra wouldn't show it as it stands. Members can differ in their site and coverage, and their own records have the known errors."], "members": [{"member": "SiMe3Cl", "note": "1s of C in SiMe3Cl, bonded to 3 H and Si; its sort is unchecked against measurements", "r²SCAN": 289.71, "HSE06": 289.74, "PBEsol": 289.69}, {"member": "SiMe3(NMe2)", "note": "1s of C in SiMe3(NMe2), bonded to 3 H and N; its sort is unchecked against measurements", "r²SCAN": 290.95, "HSE06": 290.96, "PBEsol": 290.85}, {"member": "SiMe3(NHSiMe3)", "note": "1s of C in SiMe3(NHSiMe3), bonded to 3 H and Si; its sort is unchecked against measurements", "r²SCAN": 290.14, "HSE06": 290.15, "PBEsol": 290.15}], "agreement": {"margin": 0.1, "all methods": {"on_each_member's_sign": {"agree": 3, "disagree": 0}, "on_each_pair's_order": {"agree": 3, "disagree": 0}}, "HSE06 against r²SCAN": {"on_each_member's_sign": {"agree": 3, "disagree": 0}, "on_each_pair's_order": {"agree": 3, "disagree": 0}, "mean_difference": 0.0167, "mean_absolute_difference_as_percent_of_the_mean_size": 0.0, "mean_absolute_difference_in_changes_between_members_as_percent_of_their_mean_size": 1.6}, "PBEsol against r²SCAN": {"on_each_member's_sign": {"agree": 3, "disagree": 0}, "on_each_pair's_order": {"agree": 3, "disagree": 0}, "mean_difference": -0.0367, "mean_absolute_difference_as_percent_of_the_mean_size": 0.0, "mean_absolute_difference_in_changes_between_members_as_percent_of_their_mean_size": 8.9}}}, {"quantity": "shift from the substrate's own line, of a surface atom that the species has changed, in eV", "methods_and_checks": ["Plane-wave PAW DFT in VASP 6.6.1, as the difference of total energies with and without a core hole, corrected on a surface for the hole's periodic images. Each functional takes the same structure, which r²SCAN+rVV10 in our DFT code relaxed, mostly from a learned potential's proposal. Each element's binding energies are tied to one measured line, so the functionals' agreement on their size shows little, and it's their changes between members that test them. The runs have a frozen core, and on our test molecules r²SCAN's 2p shifts of Al, Si, P and S were on average 6 to 7% larger than all-electron PySCF's, by up to 0.6 eV, and some metals' were off by as large a share or more. A small shift whose initial- and final-state parts nearly cancel can be off by a larger one. A member with unlike atoms of an element gives the sort that its note names. Unless the quantity names an element, that atom can be of another element from one member to the next, as the one that binds comes first. Outside metals each face has its own zero, its vacuum level, so a change of binding energy between faces includes that of their potentials, and spectra wouldn't show it as it stands. Members can differ in their site and coverage, and their own records have the known errors."], "members": [{"member": "SiMe3Cl", "note": "2p3/2 of surface Al bonded to 3 N, and to Cl of the species; its sort is unchecked against measurements", "r²SCAN": 0.7, "HSE06": 0.75, "PBEsol": 0.64}, {"member": "SiMe3(NMe2)", "note": "2p3/2 of surface Al bonded to 3 N, and to N of the species; its sort is unchecked against measurements", "r²SCAN": 0.41, "HSE06": 0.45, "PBEsol": 0.36}, {"member": "SiMe3(NHSiMe3)", "note": "2p3/2 of surface Al bonded to 3 N, and to N of the species; its sort is unchecked against measurements", "r²SCAN": 0.43, "HSE06": 0.46, "PBEsol": 0.41}], "agreement": {"margin": 0.1, "all methods": {"on_each_member's_sign": {"agree": 3, "disagree": 0}, "on_each_pair's_order": {"agree": 2, "disagree": 0, "too_close_to_tell": 1}}, "HSE06 against r²SCAN": {"on_each_member's_sign": {"agree": 3, "disagree": 0}, "on_each_pair's_order": {"agree": 2, "disagree": 0, "too_close_to_tell": 1}, "mean_difference": 0.04, "mean_absolute_difference_as_percent_of_the_mean_size": 7.8, "mean_absolute_difference_in_changes_between_members_as_percent_of_their_mean_size": 6.9}, "PBEsol against r²SCAN": {"on_each_member's_sign": {"agree": 3, "disagree": 0}, "on_each_pair's_order": {"agree": 2, "disagree": 0, "too_close_to_tell": 1}, "mean_difference": -0.0433, "mean_absolute_difference_as_percent_of_the_mean_size": 8.4, "mean_absolute_difference_in_changes_between_members_as_percent_of_their_mean_size": 13.8}}}, {"quantity": "N 1s binding energy from the clean face's vacuum level, in eV", "methods_and_checks": ["Plane-wave PAW DFT in VASP 6.6.1, as the difference of total energies with and without a core hole, corrected on a surface for the hole's periodic images. Each functional takes the same structure, which r²SCAN+rVV10 in our DFT code relaxed, mostly from a learned potential's proposal. Each element's binding energies are tied to one measured line, so the functionals' agreement on their size shows little, and it's their changes between members that test them. The runs have a frozen core, and on our test molecules r²SCAN's 2p shifts of Al, Si, P and S were on average 6 to 7% larger than all-electron PySCF's, by up to 0.6 eV, and some metals' were off by as large a share or more. A small shift whose initial- and final-state parts nearly cancel can be off by a larger one. A member with unlike atoms of an element gives the sort that its note names. Unless the quantity names an element, that atom can be of another element from one member to the next, as the one that binds comes first. Outside metals each face has its own zero, its vacuum level, so a change of binding energy between faces includes that of their potentials, and spectra wouldn't show it as it stands. Members can differ in their site and coverage, and their own records have the known errors."], "members": [{"member": "SiMe3(NMe2)", "note": "1s of N in SiMe3(NMe2), bonded to 2 C and Si, and to Al of the surface; its sort is unchecked against measurements", "r²SCAN": 404.8, "HSE06": 404.85, "PBEsol": 404.87}, {"member": "SiMe3(NHSiMe3)", "note": "1s of N in SiMe3(NHSiMe3), bonded to H and 2 Si, and to Al of the surface; its sort is unchecked against measurements", "r²SCAN": 403.97, "HSE06": 404.01, "PBEsol": 404.01}], "agreement": {"margin": 0.1, "all methods": {"on_each_member's_sign": {"agree": 2, "disagree": 0}, "on_each_pair's_order": {"agree": 1, "disagree": 0}}, "HSE06 against r²SCAN": {"on_each_member's_sign": {"agree": 2, "disagree": 0}, "on_each_pair's_order": {"agree": 1, "disagree": 0}, "mean_difference": 0.045, "mean_absolute_difference_as_percent_of_the_mean_size": 0.0, "mean_absolute_difference_in_changes_between_members_as_percent_of_their_mean_size": 1.2}, "PBEsol against r²SCAN": {"on_each_member's_sign": {"agree": 2, "disagree": 0}, "on_each_pair's_order": {"agree": 1, "disagree": 0}, "mean_difference": 0.055, "mean_absolute_difference_as_percent_of_the_mean_size": 0.0, "mean_absolute_difference_in_changes_between_members_as_percent_of_their_mean_size": 3.6}}}]}